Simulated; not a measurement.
{"title": "A matched pair for the selective deposition of Mo: MoCl₅, with AcOH as the inhibitor, on Cu(111) and on SiO₂", "precursor": "MoCl₅ [molybdenum pentachloride]", "inhibitor": "AcOH [acetic acid]", "co-reactant": "H₂ [hydrogen]", "series": ["Selective deposition: MoCl₅ [molybdenum pentachloride], after AcOH [acetic acid], on two surfaces. The first is each member in turn, and the second is amorphous SiO₂ with 4.1 OH per nm²", "Selective deposition: each precursor, after AcOH [acetic acid], on two surfaces. The first is bare Cu(111), and the second is amorphous SiO₂ with 4.1 OH per nm²", "Selective deposition: MoCl₅ [molybdenum pentachloride], after each inhibitor, on two surfaces. The first is bare Cu(111), and the second is amorphous SiO₂ with 4.1 OH per nm²"], "method": "Plane-wave PAW DFT, on periodic slabs. Learned potentials quenched any glass and proposed the poses and paths, and r²SCAN+rVV10 refined the lowest, so it gives the structures, bond lengths and charges. The other functionals' energies are single points on those structures, with hybrids only where the slab has a gap. A lower pose or path may exist, and only a few sorts of first reaction were searched. On a layer those were up to three sorts at what is left of the surface, and one attack on the inhibitor.", "known_errors": "Such calculations failed our test of whether they predict a measured selectivity. A kinetic rule, which we fixed beforehand, turned their energies into a call of growth on one surface, on the other, or with no selectivity. It was right for 22 of 50 published cases (44%), where always saying “no selectivity” is right for 25. Of the 25 selective cases it got 6 and had 3 backwards, and it called 9 of the other 25 selective. Where all the functionals agreed it was right for 19 of 38. On 24 further cases it got 11, as does that same guess. This tests the slabs, the energies and that rule together, and says nothing of any one energy's accuracy. The simpler comparisons of rates that are given here weren't tested themselves, and neither they nor the methods' agreement should be read as a forecast of whether or where a film grows. Each surface is one small, ideal patch, which is taken to stay as it is. A rate is that of the most reactive site that was found, however scarce, so a face with few such sites can seem as reactive as one with many. Steps, grain boundaries, dirt, later reactions, the precursor's decomposition in the gas and the growth of nuclei are left out, so a ratio of first steps' rates isn't a film's selectivity. This method's transition states missed our check against measurements: r²SCAN+rVV10 put 18 of 19, mostly of small molecules on silicon and metals, lower against the gas than experiments do, and was off by 0.38 eV on average (76% of their mean size, or 3.7 decades in a rate at 250 °C), and rev-vdW-DF2 by 0.30 eV (59%). A second check judged r²SCAN+rVV10's mean errors by pass marks that we fixed beforehand. Its measurements are mostly of small molecules, and its desorptions mostly of weakly bound ones, near 200 K. The 55 free-energy barriers to desorption from metals were 22% off, mostly too high, which passes, but is no better than guessing one value for all (rev-vdW-DF2 was 30% off, mostly too low, and misses). Without Au and Ag r²SCAN+rVV10's error is 32%, which would miss. The 31 on bare oxides and graphite were 18% off, which passes (rev-vdW-DF2 was 29% off, and misses). The 20 prefactors of desorption were 1.5 decades off, mostly too high, which only just passes, but is no better than guessing one value for all. The 16 free-energy barriers to a first reaction on metals were 26% off, mostly too low, which misses (rev-vdW-DF2 was 26% off, mostly too low, and misses). The 14 free-energy barriers to a layer's decomposition on metals were 51% off, mostly too high, which misses, and is no better than guessing one value for all (rev-vdW-DF2 was 50% off, and misses). The worst was four times too high, in a perfect layer that left its fragments no free site, and 3 more layers gave no value. The 10 chances that a precursor reacts at a collision were 4.2 decades off, too high in 8, which misses, and is no better than guessing one value for all (rev-vdW-DF2 was 4.0 decades off, too high in 8, and misses). About half of those references are our estimates from the dose that saturates a face, whereas the calculation is for its best site. The 12 chances that H₂ or CH₄ reacts at a collision with a metal were 1.6 decades off, too high in 12, which passes (rev-vdW-DF2 was 1.0 decades off, too high in 10, and passes). The 43 full layers' densities were 27% off, which misses. On metals the outcome was right for 42 of 43 molecules that react on heating, and 18 of 27 that leave whole, which misses. Another 5 of its slowest cases hadn't ended. No rate was checked for a precursor of Mo, Ru or Hf, on a native oxide, or for any precursor on a layer. The SiO₂ slab isn't in its lowest form. The values here count from the slab as it was prepared, unless they say otherwise.", "definitions": "Energies are electronic ones, in eV, with no zero-point term. A binding energy, a top and a reaction energy count from the surface and the molecule apart, and are negative where they lie lower. A reaction's top is its highest saddle, or what stands in for one, and its products may lie higher still. Its barrier is that top above the whole molecule's bound state, as it's given. No barrier was searched between that state and the gas or a path's start, so the desorption barrier is taken as the binding's size. A reaction's values are those of the site where its path was followed, and its product may lie lower at another. A table of the fastest reaction's rates takes each method's own fastest at each temperature. But on a layer each reaction's way in from the gas was followed too, and gives the top where it's the harder step. A layer's loss counts from the intact layer, with any co-reactant apart. It's that of one of the better-held molecules, so a weaker one may go sooner, and the last ones later. A method that has no value for it is given r²SCAN+rVV10's in the fates. Those and the uptakes are a freshly dosed layer's, before any co-reactant. A star marks what is bound to the surface, and ·H a molecule or ligand that has taken up a hydrogen.", "rates": {"about": "Rates are by transition-state theory, from each named method's energies on r²SCAN+rVV10's structures, with a value for each temperature. The spread is the range of the methods' logarithms. rev-vdW-DF2 and optB88-vdW are close kin, so their agreement shows little. Gases are ideal, with their translation, rigid rotation, symmetry number and spin. Calculated vibrations are r²SCAN+rVV10's harmonic ones, of the whole molecule and of the surface's light atoms that it engages. A small imaginary one counts as real, and any under 50 cm⁻¹ is raised to that. Vibrations from the clean face are r²SCAN+rVV10's harmonic ones for the same sort of state without the inhibitor, so they leave out any entropy that crowding takes. Estimated vibrations come from a rule of ours, which turns a gas's rigid motions into soft vibrations and is fitted to calculated ones, so their prefactors are only typical ones. On 919 calculated states, most of them outside that fit, it misses the free energy's thermal part by 12% on average (about 13-fold in a rate at 280 °C), and by far more with bulky ligands, so it's shifted to match a like calculated state where there is one. Every site is taken to cover 0.2 nm², to match the calculated one, to ignore its neighbours and to trap each molecule that strikes it while it's empty. Desorption follows from that by detailed balance. “At once” marks a constant over kT/h, about 10¹³ s⁻¹, where this theory fails and no spread is given. A reaction's rate is how fast an unreacted site is converted for good, if that were its only reaction. A product can fall back until its by-product leaves, or until a further step uses it up, which is assumed to take a second. Only the time that a site spends unreacted is counted, unless a reaction's note says otherwise, so a rate can exceed that step's. A layer's group that leaves as a molecule counts as lost only once it's in the gas. An H atom that splits off an arriving molecule on a metal is assumed not to return. The rate includes the wait for a molecule, so it can't exceed the collisions, and methods that all reach that limit may still differ on the barrier. Tunnelling, other conformers and a weakly bound molecule's free gliding are left out, so the spread isn't the whole error. These are single steps on an ideal face, and not rates of growth.", "celsius": [250, 400, 550], "pressures_Pa": {"precursor": 10, "inhibitor": 100, "co-reactant": 100}}, "surfaces": {"Cu(111)": {"is": "bare Cu(111)", "work_function_eV": {"r²SCAN+rVV10": 4.93}}, "SiO₂": {"is": "amorphous SiO₂ with 4.1 OH per nm²", "note": "This is one patch of 1.5 nm² of one glass, whose sites differ from each other and from other patches'. It has strained small rings, and hollows about 5 Å deep.", "slab's_band_edges_from_the_vacuum_eV": {"r²SCAN+rVV10": {"highest_filled": -8.15, "lowest_empty": -1.93}, "HSE06-D3(BJ)": {"highest_filled": -9.09, "lowest_empty": -1.75}}}}, "precursor_on_the_clean_surfaces": {"Cu(111)": {"cell": "0.88 nm², 64 atoms before the gas, 4×4 k-points and 510 eV", "whole_molecule": {"held_by": "3 bonds between its Mo and the face's Cu and 6 bonds between its Cl and the face's Cu", "shortest_distances_Å": {"its Mo to the face's Cu": 2.61, "its Cl to the face's Cu": 2.32}, "its_most_stretched_bond": "Mo–Cl, by 14%", "bader_charge_of_the_bound_molecule_e": -1.17, "binding_energy_eV": {"r²SCAN+rVV10": -3.84, "rev-vdW-DF2": -2.63, "optB88-vdW": -2.68, "spread": "1.21 eV (32%)"}, "vibrations": "calculated", "desorption": {"log10_prefactor_per_second_at_400_C": 17.2, "log10_rate_constant_per_second": {"r²SCAN+rVV10": [-18.5, -10.5, -5.5], "rev-vdW-DF2": [-6.9, -1.5, 1.9], "optB88-vdW": [-7.4, -1.9, 1.6], "spread": [11.6, 9.0, 7.4]}}}, "fastest_reaction_by_r²SCAN+rVV10_at_400_C": {"equation": "MoCl₅ → MoCl₄* + Cl*", "doubts": ["Some of these results are doubtful; see the notes after them."], "sort": "scission of its Mo–Cl bond", "lengths_at_its_top_Å": {"Mo–Cl, parting": 3.39}, "bader_charge_of_the_gas's_atoms_at_its_end_e": -1.53, "reaction_energy_eV": {"r²SCAN+rVV10": -4.16, "rev-vdW-DF2": -2.82, "optB88-vdW": -2.86, "spread": "1.34 eV (32%)"}, "vibrations": "calculated", "log10_prefactor_per_second_at_400_C": 12.7, "notes_on_the_results": {"doubts": ["By r²SCAN+rVV10 at 400 °C its product mostly falls back, so its rate rests on the assumed further step, and would be higher if that is quicker, as when its parts move apart on the metal or one of them desorbs."]}}}, "SiO₂": {"cell": "1.45 nm², 101 atoms before the gas, 1×1 k-points and 540 eV", "whole_molecule": {"held_by": "1 bond between its Mo and the face's O and 1 hydrogen bond between its Cl and the face's H", "shortest_distances_Å": {"its Mo to the face's O": 2.28, "its Cl to the face's H": 2.11}, "bader_charge_of_the_bound_molecule_e": -0.04, "binding_energy_eV": {"r²SCAN+rVV10": -1.08, "rev-vdW-DF2": -0.9, "optB88-vdW": -1.18, "HSE06-D3(BJ)": -1.15, "spread": "0.28 eV (26%)"}, "vibrations": "calculated", "desorption": {"log10_prefactor_per_second_at_400_C": 17.6, "log10_rate_constant_per_second": {"r²SCAN+rVV10": [8.3, 10.4, 11.7], "rev-vdW-DF2": [10.0, 11.7, 12.8], "optB88-vdW": [7.4, 9.7, 11.1], "HSE06-D3(BJ)": [7.6, 9.9, 11.3], "spread": [2.6, 2.0, 1.7]}}}, "fastest_reaction_by_r²SCAN+rVV10_at_400_C": {"equation": "O–H* + MoCl₅ → O–MoCl₄* + HCl", "doubts": ["Some of these results are doubtful; see the notes after them."], "sort": "exchange of its Cl with the face's O–H", "lengths_at_its_top_Å": {"O–H, parting": 1.83, "H–Cl, forming": 1.31, "Mo–O, forming": 1.96}, "reaction_energy_with_the_by_product_in_the_gas_eV": {"r²SCAN+rVV10": -0.2, "rev-vdW-DF2": -0.15, "optB88-vdW": -0.4, "HSE06-D3(BJ)": -0.35, "spread": "0.25 eV (125%)"}, "the_same_with_the_product_settled_to_a_lower_form_which_the_rates_do_not_use_eV": {"r²SCAN+rVV10": -0.67, "rev-vdW-DF2": -0.5, "optB88-vdW": -0.65, "HSE06-D3(BJ)": -0.72, "spread": "0.22 eV (33%)"}, "desorption_barrier_of_the_by_product_eV": {"r²SCAN+rVV10": 0.34, "rev-vdW-DF2": 0.31, "optB88-vdW": 0.4, "HSE06-D3(BJ)": 0.37, "spread": "0.09 eV (26%)"}, "vibrations": "calculated", "log10_prefactor_per_second_at_400_C": 13.3, "notes_on_the_results": {"doubts": ["Another proposed path, which might be lower, came to nothing in DFT."]}}, "other_reactions": [{"equation": "MoCl₅ → MoCl₄* + Cl*", "no_result": "DFT followed it, but its top, its product or its rate was unsound, so its values are left out. As calculated it wasn't clearly faster than those that are given, though it might be."}]}}, "inhibitor_on_the_clean_surfaces": {"Cu(111)": {"cell": "0.88 nm², 64 atoms before the gas, 4×4 k-points and 540 eV", "whole_molecule": {"held_by": "1 bond between its O and the face's Cu", "shortest_distances_Å": {"its O to the face's Cu": 2.08}, "bader_charge_of_the_bound_molecule_e": -0.03, "binding_energy_eV": {"r²SCAN+rVV10": -0.67, "rev-vdW-DF2": -0.47, "optB88-vdW": -0.52, "spread": "0.20 eV (30%)"}, "vibrations": "calculated", "desorption": {"log10_prefactor_per_second_at_400_C": 15.8, "log10_rate_constant_per_second": {"r²SCAN+rVV10": [10.4, 11.6, 12.4], "rev-vdW-DF2": [12.3, 13.1, "at once"], "optB88-vdW": [11.8, 12.7, "at once"], "spread": [1.9, 1.5, null]}}}, "fastest_reaction_by_r²SCAN+rVV10_at_400_C": {"equation": "AcOH → OAc* + H*, by O–H scission", "doubts": ["Some of these results are doubtful; see the notes after them."], "sort": "scission of its O–H bond", "lengths_at_its_top_Å": {"O–H, parting": 1.51}, "bader_charge_of_the_gas's_atoms_at_its_end_e": -0.95, "reaction_energy_eV": {"r²SCAN+rVV10": -1.16, "rev-vdW-DF2": -0.72, "optB88-vdW": -0.79, "spread": "0.44 eV (38%)"}, "vibrations": "calculated", "log10_prefactor_per_second_at_400_C": 13.2, "notes_on_the_results": {"doubts": ["By r²SCAN+rVV10 at 400 °C its H could return within a second, so its rate holds only if that H is carried off."]}}, "other_reactions": [{"equation": "AcOH → C₂H₃O₂* + H*, by C–H scission", "r²SCAN+rVV10": {"reaction_energy_eV": -0.23}}]}, "SiO₂": {"cell": "1.45 nm², 101 atoms before the gas, 1×1 k-points and 540 eV", "whole_molecule": {"held_by": "2 hydrogen bonds between its O and the face's H and 1 hydrogen bond between its H and the face's O", "shortest_distances_Å": {"its O to the face's H": 1.74, "its H to the face's O": 1.82}, "bader_charge_of_the_bound_molecule_e": 0.03, "binding_energy_eV": {"r²SCAN+rVV10": -1.1, "rev-vdW-DF2": -1.05, "optB88-vdW": -1.18, "HSE06-D3(BJ)": -1.12, "ωB97M-V": -1.06, "spread": "0.13 eV (12%)"}, "vibrations": "calculated", "desorption": {"log10_prefactor_per_second_at_400_C": 17.6, "log10_rate_constant_per_second": {"r²SCAN+rVV10": [8.2, 10.3, 11.6], "rev-vdW-DF2": [8.7, 10.7, 11.9], "optB88-vdW": [7.4, 9.7, 11.1], "HSE06-D3(BJ)": [8.0, 10.2, 11.5], "ωB97M-V": [8.6, 10.6, 11.8], "spread": [1.3, 1.0, 0.8]}}}, "fastest_reaction_by_r²SCAN+rVV10_at_400_C": {"equation": "OH* + AcOH → OAc* + H₂O", "sort": "condensation of its O–H with the face's O–H group", "lengths_at_its_top_Å": {"O–H, parting": 1.17, "Si–O, parting": 1.78, "H–O, forming": 1.22, "Si–O, forming": 1.84}, "reaction_energy_with_the_by_product_in_the_gas_eV": {"r²SCAN+rVV10": 0.02, "rev-vdW-DF2": 0.08, "optB88-vdW": -0.01, "HSE06-D3(BJ)": 0.03, "ωB97M-V": -0.02, "spread": "0.10 eV"}, "the_same_with_the_product_settled_to_a_lower_form_which_the_rates_do_not_use_eV": {"r²SCAN+rVV10": -0.14, "rev-vdW-DF2": -0.14, "optB88-vdW": -0.2, "HSE06-D3(BJ)": -0.17, "ωB97M-V": -0.16, "spread": "0.06 eV (43%)"}, "desorption_barrier_of_the_by_product_eV": {"r²SCAN+rVV10": 0.55, "rev-vdW-DF2": 0.53, "optB88-vdW": 0.59, "HSE06-D3(BJ)": 0.54, "ωB97M-V": 0.48, "spread": "0.11 eV (20%)"}, "vibrations": "calculated", "log10_prefactor_per_second_at_400_C": 12.3}, "other_reactions": [{"equation": "AcOH → OAc* + H*, by O–H scission, opening one of the face's Si–O bonds", "doubts": ["Its top is the highest structure on the lowest way through all that DFT's search calculated, and may be no true saddle.", "Some of these results are doubtful; see the notes after them."], "r²SCAN+rVV10": {"reaction_energy_eV": -0.92}, "notes_on_the_results": {"doubts": ["At 400 °C its product mostly falls back.", "Its top has no imaginary vibration among the atoms that were moved, so it's very flat, or needs more of the face to move."]}}]}}, "inhibitor_layers": {"Cu(111)": {"form": "a layer of C₂H₃O₂ from AcOH, held by O–Cu bonds (AcOH → C₂H₃O₂* + ½ H₂)", "molecules_in_the_cell": 10, "molecules_per_nm2": 6.7, "height_Å": 4.5, "bonds_to_the_face": {"O–Cu": {"for_each_molecule": 2.2, "mean_Å": 2.01}}, "share_of_the_face_hidden_from_above": 0.97, "widest_opening_from_above_Å": 0.6, "widest_opening_with_one_missing_Å": 2.1, "energy_of_adding_the_first_eV": {"r²SCAN+rVV10": -0.81, "rev-vdW-DF2": -0.52, "optB88-vdW": -0.62, "spread": "0.29 eV (36%)"}, "loss_by_heat": {"equation": "C₂H₃O₂* → C₂H₃O* + O*", "doubts": ["An acid's layer on a metal may also decompose by C–H scission, which wasn't searched, and so may go far sooner than this.", "Some of these results are doubtful; see the notes after them."], "reaction_energy_eV": {"r²SCAN+rVV10": 2.23, "rev-vdW-DF2": 2.28, "optB88-vdW": 2.32, "spread": "0.09 eV (4%)"}, "vibrations": "calculated and estimated", "log10_rate_of_crossing_its_top_per_molecule_per_second": {"r²SCAN+rVV10": [-8.8, -3.9, -0.8], "rev-vdW-DF2": [-8.8, -3.9, -0.8], "optB88-vdW": [-9.2, -4.2, -1.0], "spread": [0.4, 0.3, 0.2]}, "notes_on_the_results": {"doubts": ["By r²SCAN+rVV10 at 400 °C its product mostly falls back, so its rate of crossing is an upper limit on its decomposing by this path.", "In C₂H₃O₂* → C₂H₃O* + O* nothing was followed to the gas. Its products lie where the path ended, which may be far above their lowest places. So the molecule may decompose nearly as fast as it crosses that top.", "At the top of C₂H₃O₂* → CH₃* + CO₂ one of the face's Cu atoms is pulled 3.0 Å out of it. The top's energy includes that, so it isn't the reaction's on a flat face."]}}, "loss_by_H₂": {"equation": "C₂H₃O₂* + H₂ → AcOH + H*", "doubts": ["Some of these results are doubtful; see the notes after them."], "reaction_energy_with_the_by_product_in_the_gas_eV": {"r²SCAN+rVV10": 0.86, "rev-vdW-DF2": 0.68, "optB88-vdW": 0.94, "spread": "0.26 eV (30%)"}, "the_same_with_the_product_settled_to_a_lower_form_which_the_rates_do_not_use_eV": {"r²SCAN+rVV10": 0.64, "rev-vdW-DF2": 0.46, "optB88-vdW": 0.72, "spread": "0.26 eV (41%)"}, "vibrations": "calculated", "log10_rate_per_molecule_per_second": {"r²SCAN+rVV10": [-3.4, -1.8, -0.8], "rev-vdW-DF2": [-3.8, -2.2, -1.1], "optB88-vdW": [-4.2, -2.5, -1.4], "spread": [0.8, 0.7, 0.6]}, "notes_on_the_results": {"doubts": ["A stretch of its way has no located saddle, and a higher one may lie there."]}}}, "SiO₂": {"form": "a layer of C₂H₃O₂ from AcOH, held by O–Si bonds, in place of some of the face's OH (AcOH + OH* → C₂H₃O₂* + H₂O)", "molecules_in_the_cell": 5, "molecules_per_nm2": 3.4, "height_Å": 2.2, "bonds_to_the_face": {"O–Si": {"for_each_molecule": 1.0, "mean_Å": 1.65}}, "hydrogen_bonds": {"the face's O–H to its O": {"for_each_molecule": 0.2, "mean_Å": 1.73}}, "share_of_the_face_hidden_from_above": 0.6, "widest_opening_from_above_Å": 4.5, "widest_opening_with_one_missing_Å": 7.0, "face's_protons_left_in_the_cell": {"O–H": 1}, "energy_of_adding_the_first_eV": {"r²SCAN+rVV10": -0.14, "rev-vdW-DF2": -0.14, "optB88-vdW": -0.2, "HSE06-D3(BJ)": -0.17, "ωB97M-V": -0.16, "spread": "0.06 eV (43%)"}, "loss_by_heat": {"equation": "C₂H₃O₂* + H* → AcOH", "doubts": ["Some of these results are doubtful; see the notes after them."], "reaction_energy_with_the_by_product_in_the_gas_eV": {"r²SCAN+rVV10": 1.58, "rev-vdW-DF2": 1.35, "optB88-vdW": 1.54, "HSE06-D3(BJ)": 1.57, "ωB97M-V": 1.6, "spread": "0.25 eV (16%)"}, "vibrations": "calculated", "log10_rate_per_molecule_per_second": {"r²SCAN+rVV10": [3.3, 5.9, 7.3], "rev-vdW-DF2": [4.8, 6.9, 8.1], "optB88-vdW": [3.9, 6.5, 7.9], "HSE06-D3(BJ)": [2.8, 5.3, 6.8], "ωB97M-V": [3.3, 5.8, 7.3], "spread": [2.0, 1.6, 1.3]}, "notes_on_the_results": {"doubts": ["The step C₂H₃O₂* + H* → AcOH uses up a cell's 1 remaining acidic H, so by itself it can take at most 1 of its 5 molecules, and only thins the layer.", "The layer is crowded, in that its weakest molecule gains 0.3 eV less than a lone one in r²SCAN+rVV10. Any one molecule's loss can relieve that, so a fast loss may only thin the layer."]}}, "loss_by_H₂": {"equation": "C₂H₃O₂* + H₂ → AcOH + H*", "doubts": ["Some of these results are doubtful; see the notes after them."], "reaction_energy_with_the_by_product_in_the_gas_eV": {"r²SCAN+rVV10": 1.15, "rev-vdW-DF2": 1.04, "optB88-vdW": 1.22, "HSE06-D3(BJ)": 1.04, "ωB97M-V": 1.14, "spread": "0.18 eV (16%)"}, "vibrations": "calculated", "log10_rate_per_molecule_per_second": {"r²SCAN+rVV10": [-12.8, -9.3, -7.0], "rev-vdW-DF2": [-12.8, -9.2, -7.0], "optB88-vdW": [-13.4, -9.7, -7.4], "HSE06-D3(BJ)": [-13.0, -9.4, -7.1], "ωB97M-V": [-14.5, -10.6, -8.1], "spread": [1.7, 1.4, 1.1]}, "notes_on_the_results": {"doubts": ["The layer is crowded, in that its weakest molecule gains 0.3 eV less than a lone one in r²SCAN+rVV10. Any one molecule's loss can relieve that, so a fast loss may only thin the layer."]}}}}, "precursor_on_a_full_layer": {"Cu(111)": {"cell": "1.48 nm², with 178 atoms in the slab and its layer, 2×2 k-points and a cutoff of 540 eV", "doubts": ["Some of these results are doubtful; see the notes after them."], "whole_molecule": {"held_by": "the charge that it has traded with the surface, with no bond or hydrogen bond, going by distances", "shortest_distances_Å": {"its Mo to an inhibitor's H": 3.07}, "height_of_its_Mo_above_the_undisturbed_layer's_highest_heavy_atom_Å": 3.3, "bader_charge_of_the_bound_molecule_e": -0.64, "binding_energy_eV": {"r²SCAN+rVV10": -1.3, "rev-vdW-DF2": -0.99, "optB88-vdW": -1.18, "spread": "0.31 eV (24%)"}, "vibrations": "estimated", "desorption": {"log10_prefactor_per_second_at_400_C": 16.8, "log10_rate_constant_per_second": {"r²SCAN+rVV10": [5.7, 8.2, 9.8], "rev-vdW-DF2": [8.7, 10.6, 11.7], "optB88-vdW": [6.9, 9.1, 10.5], "spread": [3.0, 2.4, 1.9]}}}, "fastest_reaction_by_r²SCAN+rVV10_at_400_C": {"equation": "MoCl₅ → MoCl₄* + Cl*", "doubts": ["Some of these results are doubtful; see the notes after them."], "sort": "scission of its Mo–Cl bond", "lengths_at_its_top_Å": {"Mo–Cl, parting": 2.64}, "vibrations": "from the clean face and estimated", "log10_prefactor_per_second_at_400_C": 12.4, "notes_on_the_results": {"doubts": ["By r²SCAN+rVV10 at 400 °C its product mostly falls back, so its rate rests on the assumed further step, and would be higher if that is quicker.", "The search moved inhibitors by up to 2.1 Å across the face, and the energies include that. No barrier to those moves was calculated, so the layer may block more than this shows."]}}, "other_reactions": [{"equation": "[C₂H₃O₂]* + MoCl₅ → Cl* + [C₂H₃O₂]MoCl₄*, where the inhibitor's group is in square brackets", "doubts": ["Some of these results are doubtful; see the notes after them."], "notes_on_the_results": {"doubts": ["At 400 °C its product mostly falls back.", "Its saddle wasn't followed down to the reactants and the products."]}}], "notes_on_the_results": {"doubts": ["The bound precursor is partly or wholly an ion, with no bond to the face or the layer. Such ions repel, so this binding holds only for about one to a cell, and doesn't show that they would fill the sites. No hybrid checked that transfer of charge, which semilocal functionals tend to overstate."]}}, "SiO₂": {"note": "These take the layer as given, though r²SCAN+rVV10 doesn't show it to stay at 250 or 400 or 550 °C.", "cell": "1.45 nm², with 126 atoms in the slab and its layer, 1×1 k-points and a cutoff of 540 eV", "not_searched": ["The clean face's reaction MoCl₅ → MoCl₄* + Cl* wasn't searched here."], "whole_molecule": {"held_by": "bonding of its Mo to an inhibitor's O", "shortest_distances_Å": {"its Mo to an inhibitor's O": 2.13}, "height_of_its_Mo_above_the_undisturbed_layer's_highest_heavy_atom_Å": 0.5, "bader_charge_of_the_bound_molecule_e": -0.12, "binding_energy_eV": {"r²SCAN+rVV10": -1.18, "rev-vdW-DF2": -0.99, "optB88-vdW": -1.22, "HSE06-D3(BJ)": -1.16, "spread": "0.23 eV (19%)"}, "vibrations": "estimated", "desorption": {"log10_prefactor_per_second_at_400_C": 17.6, "log10_rate_constant_per_second": {"r²SCAN+rVV10": [6.7, 9.2, 10.7], "rev-vdW-DF2": [8.5, 10.6, 11.8], "optB88-vdW": [6.4, 8.9, 10.5], "HSE06-D3(BJ)": [6.9, 9.3, 10.8], "spread": [2.1, 1.7, 1.3]}}}, "other_reactions": [{"equation": "O–H* + MoCl₅ → O–MoCl₄* + HCl", "r²SCAN+rVV10": {"reaction_energy_with_the_by_product_in_the_gas_eV": 0.45}}]}}, "precursor_on_a_layer_with_one_molecule_missing": {"Cu(111)": {"cell": "1.48 nm², with 171 atoms in the slab and its layer, 2×2 k-points and a cutoff of 540 eV", "doubts": ["Some of these results are doubtful; see the notes after them."], "whole_molecule": {"held_by": "the charge that it has traded with the surface, with no bond or hydrogen bond, going by distances", "shortest_distances_Å": {"its Cl to an inhibitor's H": 2.6}, "height_of_its_Mo_above_the_undisturbed_layer's_highest_heavy_atom_Å": 2.3, "bader_charge_of_the_bound_molecule_e": -0.69, "binding_energy_eV": {"r²SCAN+rVV10": -1.54, "rev-vdW-DF2": -1.13, "optB88-vdW": -1.35, "spread": "0.41 eV (27%)"}, "vibrations": "estimated", "desorption": {"log10_prefactor_per_second_at_400_C": 16.8, "log10_rate_constant_per_second": {"r²SCAN+rVV10": [3.3, 6.4, 8.3], "rev-vdW-DF2": [7.3, 9.5, 10.8], "optB88-vdW": [5.2, 7.8, 9.4], "spread": [4.0, 3.1, 2.5]}}}, "notes_on_the_results": {"doubts": ["The whole precursor binds more strongly once it has entered between the inhibitors, which is listed as a reaction.", "The bound precursor is partly or wholly an ion, with no bond to the face or the layer. Such ions repel, so this binding holds only for about one to a cell, and doesn't show that they would fill the sites. No hybrid checked that transfer of charge, which semilocal functionals tend to overstate."]}}, "SiO₂": {"note": "These take the layer as given, though r²SCAN+rVV10 doesn't show it to stay at 250 or 400 or 550 °C.", "cell": "1.45 nm², with 121 atoms in the slab and its layer, 1×1 k-points and a cutoff of 540 eV", "not_searched": ["The clean face's reaction MoCl₅ → MoCl₄* + Cl* wasn't searched here."], "whole_molecule": {"held_by": "bonding of its Mo to an inhibitor's O", "shortest_distances_Å": {"its Mo to an inhibitor's O": 2.14}, "height_of_its_Mo_above_the_undisturbed_layer's_highest_heavy_atom_Å": 0.5, "bader_charge_of_the_bound_molecule_e": -0.11, "binding_energy_eV": {"r²SCAN+rVV10": -1.14, "rev-vdW-DF2": -0.94, "optB88-vdW": -1.15, "HSE06-D3(BJ)": -1.1, "spread": "0.21 eV (18%)"}, "vibrations": "estimated", "desorption": {"log10_prefactor_per_second_at_400_C": 17.7, "log10_rate_constant_per_second": {"r²SCAN+rVV10": [6.8, 9.3, 10.8], "rev-vdW-DF2": [8.7, 10.8, 12.0], "optB88-vdW": [6.8, 9.2, 10.8], "HSE06-D3(BJ)": [7.2, 9.6, 11.1], "spread": [1.9, 1.6, 1.2]}}}, "fastest_reaction_by_r²SCAN+rVV10_at_400_C": {"equation": "O–H* + MoCl₅ → O–MoCl₄* + HCl", "sort": "exchange of its Cl with the face's O–H", "lengths_at_its_top_Å": {"O–H, parting": 1.38, "H–Cl, forming": 1.45, "Mo–O, forming": 2.04}, "reaction_energy_with_the_by_product_in_the_gas_eV": {"r²SCAN+rVV10": -0.22, "rev-vdW-DF2": -0.12, "optB88-vdW": -0.33, "HSE06-D3(BJ)": -0.41, "spread": "0.29 eV (132%)"}, "desorption_barrier_of_the_by_product_eV": {"r²SCAN+rVV10": 0.2, "rev-vdW-DF2": 0.21, "optB88-vdW": 0.27, "HSE06-D3(BJ)": 0.22, "spread": "0.07 eV (35%)"}, "vibrations": "calculated and from the clean face and estimated", "log10_prefactor_per_second_at_400_C": 13.2}, "other_reactions": [{"equation": "[C₂H₃O₂]* + MoCl₅ → Cl* + [C₂H₃O₂]MoCl₄, where the inhibitor's group is in square brackets", "doubts": ["Some of these results are doubtful; see the notes after them."], "r²SCAN+rVV10": {"reaction_energy_with_the_by_product_in_the_gas_eV": -0.09}, "notes_on_the_results": {"doubts": ["Its saddle wasn't followed down to the reactants and the products.", "Its saddle is so flat that the precursor's and the reacting atoms' vibrations show no unstable mode, so it may be only a shoulder."]}}]}}, "comparison": {"about": "These are calculated steps on ideal slabs, and no forecast of whether or where a film grows, even where the methods agree. A rule that we built on such steps called 22 of 50 published cases of selective deposition rightly (44%), where always saying “no selectivity” gets 25. What follows comes from the same states as the rates above. The precursor's uptake is how often an empty site gains it for at least a second. Where the bound molecule stays that long, every collision is assumed to count, less any that a calculated saddle before that state turns back. Otherwise it's the collisions times the chance of its likeliest reaction that leaves its central atom there. It has a range where a product can fall back or carry that atom off, or where the whole molecule, if it ignored its neighbours, would fill most sites but leaves within a second, as the further step that uses that state up takes a second or no time. Where r²SCAN+rVV10 has a by-product leave within that second, its calculated exit is the further step, and gives no range. By our own criterion the inhibitor stays where a lone molecule takes the layer's form within 100 s at 100 Pa, and then can't return to the gas within a second. A form that loses an H to a metal, or an acidic one to a bare metallic nitride's N or a metal's adsorbed O (whose hop to the metal is assumed), stays instead unless it's over 0.2 eV uphill in free energy, with that H adsorbed or gone as H₂ at 0.1 Pa, and always where we lack the H's energy. The layer is then taken to be complete, unless heat removes one of its molecules, or takes one over the top of a scission on a metal (other than a β hydrogen's), within a second, which may only thin it, and the precursor then has no rate. Nor has it where a form that wouldn't last crosses such a top, or loses one of two fragments other than H, sooner than it returns to the gas. Otherwise, where no form stays the surface is taken to be clean, though a few molecules may still break there, and where only another form does, whose layer wasn't calculated, the precursor has no rate. A layer is full by our own cut-off on what a further molecule gains, and a missing molecule's site is as it was before the inhibitor came. Further bonds, cross-links and reactions of a molecule's leftover ligands are left out, and only a few sorts of loss were searched. A form that has given off a by-product is assumed not to return, though on a hydroxylated oxide it might, by taking a neighbouring OH's proton.", "the_inhibitor's_fate": {"Cu(111)": {"note": "These leave out a possible way of decomposing, which wasn't searched.", "r²SCAN+rVV10": ["stays", "stays", "stays"], "rev-vdW-DF2": ["stays", "stays only if its by-product can't return", "doesn't stay"], "optB88-vdW": ["stays", "stays", "stays only if its by-product can't return"]}, "SiO₂": {"r²SCAN+rVV10": ["is thinned by heat", "is thinned by heat", "is thinned by heat"], "rev-vdW-DF2": ["is thinned by heat", "is thinned by heat", "is thinned by heat"], "optB88-vdW": ["is thinned by heat", "is thinned by heat", "is thinned by heat"], "HSE06-D3(BJ)": ["is thinned by heat", "is thinned by heat", "is thinned by heat"], "ωB97M-V": ["is thinned by heat", "is thinned by heat", "is thinned by heat"]}}, "log10_of_the_precursor's_uptake_on_Cu(111)_over_that_on_SiO₂": {"without the inhibitor": {"r²SCAN+rVV10": [1.0, 1.8, 2.2], "rev-vdW-DF2": [2.0, 2.5, 1.9], "optB88-vdW": [0.0, 0.4, 0.3], "spread": [2.0, 2.1, 1.9]}}, "at_400_C": {"the inhibitor": "By r²SCAN+rVV10, on Cu(111) the inhibitor stays, and on SiO₂ it is thinned by heat. On Cu(111) the layer's form lasts only if the H that it loses is carried off. On Cu(111) H₂ removes a better-held molecule of the layer in very roughly 10^2 s (C₂H₃O₂* + H₂ → AcOH + H*, +0.9 eV). What that leaves can differ from the calculated gap. On Cu(111) the layer may decompose far sooner than calculated, by a scission that wasn't searched. On SiO₂ heat removes a better-held molecule of the layer in about 10^-6 s (C₂H₃O₂* + H* → AcOH, +1.6 eV), but that uses up the acidic H, and so only thins it. What that leaves can differ from the calculated gap.", "without the inhibitor": "By r²SCAN+rVV10, on Cu(111) the precursor binds by 3.8 eV and stays, and is assumed to be taken up at every collision, which is an upper limit, as any barrier on its way in is left out. On SiO₂ the precursor is taken up by reacting (O–H* + MoCl₅ → O–MoCl₄* + HCl), at about 10^2 s⁻¹. On SiO₂ that reaction may have an easier way than the one that is given, so the rate may be too low. Its calculated uptake is at least tenfold faster on Cu(111) by r²SCAN+rVV10 and rev-vdW-DF2, but within tenfold on the two by optB88-vdW. It's over 1 s⁻¹ on both by all 3 methods."}}}